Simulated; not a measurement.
{"formula": "CaZnIn2", "space_group": "Cmcm", "property": "relaxed structure and formation energy", "method": {"name": "r²SCAN", "program": "dft", "known_error": "On alloys and other crystals with few anions or none in our tests, it missed measured formation enthalpies by 0.05 eV per atom and volumes by 1.5% on average. Its competing phases and elements may have used any of our builds. Put on one zero, their energies agreed within 0.13 meV per atom in nine of ten, but about one magnetic run in fifty ended in another state."}, "notes": ["A learned potential took the relaxation's first steps, and DFT finished it. No distortion of lower symmetry was looked for, except any that an order of spins or orbitals brings, so the crystal may be unstable against one.", "The hull is built from a list of measured and predicted phases of these elements, in the same method. Most of those were relaxed by a learned potential and then loosely by DFT, which in a few left the potential's cell as it was.", "The states at the Fermi level are averaged over about 0.1 eV.", "The formation energy is relative to fcc Ca, hcp Zn and tetragonal In.", "Our list of phases has no other structure of this formula, so none was compared."], "structure": {"cell": {"a": 4.526, "b": 11.237, "c": 7.427}, "sites": [["Ca", "4c", 0, 0.0725, 0.25], ["Zn", "4c", 0, 0.7898, 0.25], ["In", "8f", 0, 0.3651, 0.0489]], "relaxed_in": "r²SCAN", "before_relaxation": {"source": "a calculated one from the Alexandria database", "space_group": "Cmcm", "cell": {"a": 4.542, "b": 11.391, "c": 7.535}, "sites": [["Ca", "4c", 0, 0.0705, 0.25], ["Zn", "4c", 0, 0.7887, 0.25], ["In", "8f", 0, 0.3658, 0.0482]]}}, "values": {"formation_energy_eV_per_atom": -0.388, "energy_above_hull_meV_per_atom": 75, "cohesive_energy_eV_per_atom": 2.48, "band_gap_eV": 0.0, "states_at_fermi_level_per_eV_per_atom": 0.32, "unenhanced_sommerfeld_coefficient_mJ_per_K2_per_mol_of_atoms": 0.76, "density_g_per_cm3": 5.89, "volume_Å3_per_atom": 23.61, "magnetic_order": "none", "dimensions_of_bonding": 3, "is_polar": false, "nearest_neighbours_Å": {"Zn–In": 2.82, "Ca–Zn": 3.18}, "neighbours": {"Ca": "3 Zn (1 at 3.18 and 2 at 3.33 Å) and 10 In (4 at 3.25, 4 at 3.58 and 2 at 3.61 Å)", "Zn": "6 In (2 at 2.82 and 4 at 2.84 Å) and 3 Ca (1 at 3.18 and 2 at 3.33 Å)", "In": "3 Zn (1 at 2.82 and 2 at 2.84 Å), 2 In at 2.99 and 3.12 Å and 5 Ca (2 at 3.25, 2 at 3.58 and 1 at 3.61 Å) [2 more In at 3.51 Å]"}, "lowest_mixture_of_other_formulas": [{"formula": "CaIn2", "space_group": "P6_3/mmc", "share_of_atoms": 0.691, "formation_energy_eV_per_atom": -0.594, "structure_is_from": "the Materials Project"}, {"formula": "Ca4Zn51", "space_group": "R-3", "share_of_atoms": 0.27, "formation_energy_eV_per_atom": -0.196, "structure_is_from": "the Materials Project"}, {"formula": "In", "share_of_atoms": 0.039}], "energy_above_that_mixture_meV_per_atom": 75}, "notes_on_the_results": {"notes": ["No lower state came from starting with parallel or opposed spins."]}, "run_times": {"relaxation_and_ground_state": ["The learned potential PET-MAD, first guess at the structure, which DFT may not use (8 atoms): 16 s on 4 vCPUs (Intel Xeon).", "r²SCAN single point, 6 runs (8 atoms): from 7 s (192 k-points, light settings) to 27 s (192 k-points, spin-polarised, light settings) on 4 vCPUs (AMD EPYC), summing to 1.7 min.", "r²SCAN single point, 4 runs (16 atoms, 96 k-points, spin-polarised, light settings): 7 to 12 s each on 16 vCPUs (AMD EPYC), summing to 38 s.", "r²SCAN relaxation, 2 runs (8 atoms): 11 s (240 k-points, 6 steps) and 12 s (540 k-points, 3 steps) on 16 vCPUs (AMD EPYC).", "r²SCAN single point with band energies (8 atoms, 240 k-points, bands at 217 k-points): 8 s on 16 vCPUs (AMD EPYC).", "Together these used 26 vCPU-minutes."]}}